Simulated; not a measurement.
{"formula": "Y2MgSnN", "space_group": "P4/mmm", "property": "Mössbauer parameters", "of": {"nucleus": "119Sn"}, "method": {"name": "r²SCAN", "program": "dft", "known_error": "In our tests its isomer shifts missed 27 measured ones by 0.12 mm/s on average, and its splittings were typically a quarter off, and too large for tin(II)."}, "notes": ["The parameters are for atoms at rest. Velocities are for the γ ray of 23.87 keV. The splitting has the sign of eQVzz, for the excited level's tabulated quadrupole moment Q of −132 mb (Stone, IAEA, INDC(NDS)-0833, 2021).", "The isomer shift is against CaSnO₃ or SnO₂, from the density at the nucleus by a straight line that is fitted to the measured shifts of 27 sites. How well it ranks similar crystals hasn't been tested.", "Spin–orbit coupling is left out, which can move the gradients at and beside Sn. In our tests it moved some heavy elements' by next to nothing, and Bi's in Bi₂Se₃ by over half."], "values": {"sites": {"Sn": {"isomer_shift_mm_per_s": 1.69, "quadrupole_splitting_mm_per_s": 0.84, "Vzz_1e21_V_per_m2": -10.1, "asymmetry": 0, "Vzz_axis": "along c"}}}, "structure": {"cell": {"a": 4.815, "c": 4.387}, "sites": [["Y", "2e", 0, 0.5, 0.5], ["Mg", "1a", 0, 0, 0], ["Sn", "1c", 0.5, 0.5, 0], ["N", "1b", 0, 0, 0.5]], "relaxed_in": "r²SCAN", "starting_structure": "a calculated one from the Alexandria database"}, "ground_state": {"method": "r²SCAN", "program": "dft", "energy_above_hull_meV_per_atom": 126, "magnetic_order": "none"}, "notes_on_the_results": {"notes": ["By Löwdin's projections, Sn's valence shell holds 1.38 s and 3.54 p electrons, of which the p orbital along the axis of Vzz holds 1.15 electrons, and the two across it 1.19 each on average. These counts move charge from anions to cations, so they compare only between sites with like neighbours, and to about 0.03 electron. In our tests an imbalance of under 0.2 electron followed the gradient poorly. In a few test crystals an s electron was worth about +3.6 mm/s of shift, and a p electron −0.4."]}, "run_times": {"this_property": ["r²SCAN single point with electric field gradients, 2 runs (5 atoms): 10 s (1,800 k-points) and 21 s (3,744 k-points) on 4 vCPUs (AMD EPYC).", "r²SCAN single point (5 atoms, 800 k-points): 9 s on 4 vCPUs (AMD EPYC).", "Together these used 2.7 vCPU-minutes."]}}